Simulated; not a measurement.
{"formula": "SrBi2Ta2O9", "space_group": "Cmc2_1", "property": "a dopant's or impurity's charge states, levels and formation energy", "of": {"defect": "In on Sr's site"}, "series": ["Guests on Sr's site in SrBi2Ta2O9 (Cmc2_1)", "In on Sr's site in different crystals"], "results": {"r²SCAN": {"method": {"name": "r²SCAN supercell at one k-point, searched from several starting structures in PBEsol, corrected for its size, and set against HSE06's band edges, with the energies of the states that are stable or nearly so from a larger supercell of 252 atoms", "program": "VASP 6.6.1 for the supercells and the alignment of the band edges, and our DFT code for the host's permittivities, gap in HSE06 and competing phases, with our own scripts for the search, the relaxations and the size correction", "known_error": "As it's run here, 16 levels of single donors were 0.12 eV from measured ones on average, or 39% of their mean depth. It gave no value for 4 more, which may be the harder ones. The tests of the method as it's run here weren't blind: the calculation, and our rules for which values count, were refined after results on those cases had been seen, though nothing was fitted to them. With earlier builds and no larger supercell, a blind test missed our pass mark on 20 donors, whose depths were 0.15 eV from measured ones on average (75% of the mean depth). Formation energies were checked only for 8 interstitial 3d metals in Si, and were 0.43 eV (16%) from measured ones on average, and mostly too low.", "formation_energies": "They are VASP's, all raised by 0.01 eV, which is our DFT code's difference from it on single points at a charge of +1, each with its own elements. That is because VASP's PAW files here are lighter."}, "values": {"host_band_gap_in_HSE06_eV": 3.77, "stable_charges": [1, 0, -1], "transition_levels": [{"charges": "+1/0", "rests_on": "the carrier's orbital in the distorted cell without it, which avoids self-interaction", "above_valence_band_eV": 3.2, "below_conduction_band_eV": 0.56, "kind": "electron localised at the defect"}, {"charges": "0/-1", "rests_on": "the carrier's orbital in the distorted cell without it, which avoids self-interaction", "above_valence_band_eV": 3.3, "below_conduction_band_eV": 0.47}], "formation_energy_with_fermi_level_at_valence_band_top_eV": {"+1": -1.42, "0": 1.78, "-1": 5.08}, "formation_energy_with_fermi_level_in_mid_gap_eV": 0.46, "growth_for_these_energies": {"favours_the_defect": "most", "chemical_potentials_from_elements_at_0_K_eV": {"In": -1.26, "Sr": -5.01}, "in_equilibrium_with": ["elemental Bi", "solid In₂O₃ from the Materials Project", "solid BiTaO₄ from the Materials Project", "solid SrTa₂O₆ from the Materials Project"]}, "unpaired_electrons": {"+1": 0, "0": 1, "-1": 0}, "capture_of_a_carrier": {"charge_before": 0, "captures": "hole", "zero_phonon_line_eV": 3.2, "relaxation_energy_eV": 1.29, "mean_phonon_energy_meV": 46, "huang_rhys_factor": 28.1, "classical_barrier_to_nonradiative_capture_eV": 0.71, "emission_peak_if_radiative_eV": 1.91, "emission_width_at_300_K_eV": 0.68}}, "bader_charges": {"method": "Bader's partition of r²SCAN's density in our DFT code, on VASP's structures and spins, in units of e. They are usually much smaller than formal charges.", "by_the_cell's_charge": {"+1": {"guest": 1.97, "atom_that_it_replaces": 1.63, "nearest_neighbours": [{"element": "O", "count": 6, "mean_charge": -1.33, "in_the_perfect_crystal": -1.35}]}, "−1": {"guest": 0.87, "atom_that_it_replaces": 1.63, "nearest_neighbours": [{"element": "O", "count": 12, "mean_charge": -1.33, "in_the_perfect_crystal": -1.35}]}}}, "second_code": {"method": "Our DFT code repeated the stable states in r²SCAN as single points on VASP's structures and spins, with its own PAW files and its own energies of the elements. It then searched each for a lower electronic state, with the spin free and the atoms held. The structures, the band edges, any change in a larger supercell and any hydrogen-like estimate are taken from the first calculation, so those aren't checked. For a localised carrier only the closed shell at its structure was repeated, since its energy is taken from that.", "levels_above_valence_band": {"(+1/0)": {"VASP_eV": 3.2, "dft_eV": 3.19, "difference_as_percent_of_the_gap": -0.3}, "(0/−1)": {"VASP_eV": 3.3, "dft_eV": 3.33, "difference_as_percent_of_the_gap": 0.7}}, "formation_energy_from_the_elements_in_mid_gap": {"VASP_eV": 4.2, "dft_eV": 4.21, "difference_as_percent": 0.3}, "search_by_charge": {"+1": "It found no state more than 0.05 eV lower.", "−1": "It found no state more than 0.05 eV lower."}}}, "HSE06": {"method": {"name": "HSE06 supercell at one k-point, with the atoms relaxed from where r²SCAN left them after a search in PBEsol, and corrected for its size, with r²SCAN's changes of energy in a larger supercell of 252 atoms", "program": "Our DFT code, after the semilocal runs in VASP 6.6.1, with our own scripts for the search, the relaxations and the size correction", "known_error": "As it's run here, 19 levels of single donors were 0.10 eV from measured ones on average, or 32% of their mean depth. It gave no value for 1 more, which may be the harder ones. The tests of the method as it's run here weren't blind: the calculation, and our rules for which values count, were refined after results on those cases had been seen, though nothing was fitted to them. With an earlier build of VASP, no larger supercell and the atoms held, a blind test missed our pass mark on 20 donors, whose depths were 0.13 eV from measured ones on average (59% of the mean depth)."}, "values": {"host_band_gap_eV": 3.76, "stable_charges": [1, -1], "transition_levels": [{"charges": "+1/-1", "above_valence_band_eV": 3.2, "below_conduction_band_eV": 0.56}]}}, "DD-RSH-CAM": {"method": {"name": "DD-RSH-CAM supercell at one k-point, with the atoms relaxed from where r²SCAN left them after a search in PBEsol, and corrected for its size, with r²SCAN's changes of energy in a larger supercell of 252 atoms", "program": "Our DFT code, after the semilocal runs in VASP 6.6.1, with our own scripts for the search, the relaxations and the size correction", "known_error": "As it's run here, 20 levels of single donors were 0.15 eV from measured ones on average, or 50% of their mean depth, and mostly too deep. The tests of the method as it's run here weren't blind: the calculation, and our rules for which values count, were refined after results on those cases had been seen, though nothing was fitted to them. With an earlier build of VASP, no larger supercell and the atoms held, a blind test missed our pass mark on 17 donors, whose depths were 0.19 eV from measured ones on average (79% of the mean depth)."}, "values": {"host_band_gap_eV": 4.43, "stable_charges": [1, -1], "transition_levels": [{"charges": "+1/-1", "above_valence_band_eV": 3.63, "below_conduction_band_eV": 0.81}]}}}, "agreement": "The functionals r²SCAN, HSE06 and DD-RSH-CAM agree that this defect can turn positive (a donor level) or negative (an acceptor level), but not on its charges: in r²SCAN it is stable at a charge of +1, 0 and −1; in HSE06 and DD-RSH-CAM at +1 and −1. A level counts here however deep it is, and needn't dope the crystal. The one level that can be compared is (+1/−1): HSE06 and DD-RSH-CAM put it 85% and 82% of the way up their gaps, and differ by 3% of the gap. These results aren't independent: the hybrids start from r²SCAN's structures and spins, or from each other's, and try no other charge, and r²SCAN takes HSE06's band edges.", "formation_energy_from_the_elements_in_mid_gap": {"about": "The guest comes from its element at 0 K, and any atom that it replaces returns to its own, so no compound limits their chemical potentials. The Fermi level is in the middle of HSE06's gap, and each method has its own lowest charge there. The elements have r²SCAN's structures and magnetic orders in each method, but for weak moments and moves worth under 0.05 eV, and any change that r²SCAN found in a larger supercell is added in each. Unless it's noted otherwise, the r²SCAN and rev-vdW-DF2 values are VASP's, shifted by our DFT code's difference from it on single points in r²SCAN. The HSE06 value comes from the same code and supercells as its levels, with no dispersion forces. The rev-vdW-DF2 value comes from single points in VASP on r²SCAN's structures and spins, at each charge within 0.5 eV of the lowest in r²SCAN. HSE06's and rev-vdW-DF2's formation energies haven't been checked against measurements.", "r²SCAN": {"program": "VASP, shifted towards our DFT code", "charge": 1, "energy_eV": 4.21}, "HSE06": {"program": "our DFT code", "charge": 1, "energy_eV": 4.29, "by_charge_with_fermi_level_at_valence_band_top_eV": {"+1": 2.42, "−1": 8.81}}, "rev-vdW-DF2": {"program": "VASP, shifted towards our DFT code", "charge": 1, "energy_eV": 4.35}, "agreement": {"on_the_sign": "they agree", "spread_eV": 0.14, "spread_as_percent_of_the_mean_size": 3}}, "explaining_quantities": {"about": "These are for the first supercell, and the charges that came out stable, except those whose energy is only an estimate. Each functional relaxes from the last one's structure, and stops once it's predicted to gain under 8 meV more (16 in r²SCAN, after its first step), so distances may be a few hundredths of an Å off its own minimum, or still the last one's. One k-point can split bonds that should be equal, by as much as 6% for a soft centre in a narrow gap, and so a splitting of that size doesn't show a real distortion. A guest's move off its site may be false too. Orbitals are Kohn–Sham ones at the supercell's one k-point, which misses the band edges, and count from that functional's own valence-band top with no correction for the cell's charge, so they aren't transition levels. The nearest atoms needn't all be bonded.", "host_band_edges_on_r²SCAN's_structure_with_the_mean_potentials_aligned": {"r²SCAN": {"valence_band_top_eV": 0.0, "conduction_band_bottom_eV": 2.92}, "HSE06": {"valence_band_top_eV": -0.57, "conduction_band_bottom_eV": 3.2}}, "host_static_permittivity_in_r²SCAN_principal_values": [65.8, 75.7, 85.4], "r²SCAN": {"moments_and_shares": "within VASP's atomic spheres", "nearest_atoms_of_the_replaced_atom_Å": {"O": [2.52, 2.58, 2.58, 2.61, 2.61, 2.7, 2.78, 2.78, 2.88, 3.0, 3.0, 3.03]}, "by_charge": {"+1": {"nearest_atoms_Å": {"O": [2.2, 2.32, 2.32, 2.32, 2.32, 2.34, 2.86, 2.86, 3.0, 3.19], "Ta": [3.32, 3.32]}, "guest_off_its_site_Å": 0.22, "largest_move_of_a_host_atom_Å": 0.46, "the_cell's_moment_μB": 0, "highest_filled_orbital": {"eV": -0.03, "percent_on_the_guest": 0}, "lowest_empty_orbital": {"eV": 3.26, "percent_on_the_guest": 4}}, "0": {"nearest_atoms_Å": {"O": [2.45, 2.46, 2.47, 2.47, 2.55, 2.56, 2.82, 2.82, 3.05, 3.13, 3.22, 3.22]}, "guest_off_its_site_Å": 0.16, "largest_move_of_a_host_atom_Å": 0.13, "percent_of_the_trapped_carrier_on_the_guest": 51}, "-1": {"no_atom_moved_in_this_functional": true, "nearest_atoms_Å": {"O": [2.64, 2.69, 2.69, 2.69, 2.7, 2.77, 2.85, 2.86, 2.97, 3.04, 3.05, 3.05]}, "guest_off_its_site_Å": 0.01, "largest_move_of_a_host_atom_Å": 0.12, "the_cell's_moment_μB": 0, "highest_filled_orbital": {"eV": 2.1, "percent_on_the_guest": 57}, "lowest_empty_orbital": {"eV": 3.31, "percent_on_the_guest": 0}}}}, "HSE06": {"moments_and_shares": "Hirshfeld's and Voronoi's, in our DFT code", "nearest_atoms_of_the_replaced_atom_Å": {"O": [2.52, 2.58, 2.58, 2.59, 2.6, 2.69, 2.78, 2.78, 2.88, 2.96, 2.96, 3.04]}, "by_charge": {"+1": {"nearest_atoms_Å": {"O": [2.17, 2.29, 2.29, 2.32, 2.32, 2.34, 2.87, 2.87, 3.01, 3.2], "Ta": [3.31, 3.31]}, "guest_off_its_site_Å": 0.23, "largest_move_of_a_host_atom_Å": 0.49, "the_cell's_moment_μB": 0, "highest_filled_orbital": {"eV": 0.0, "percent_on_the_guest": 0}, "lowest_empty_orbital": {"eV": 4.16, "percent_on_the_guest": 2}}, "-1": {"nearest_atoms_Å": {"O": [2.66, 2.69, 2.69, 2.7, 2.7, 2.77, 2.87, 2.87, 2.97, 3.03, 3.03, 3.04]}, "guest_off_its_site_Å": 0.01, "largest_move_of_a_host_atom_Å": 0.13, "the_cell's_moment_μB": 0, "highest_filled_orbital": {"eV": 2.21, "percent_on_the_guest": 50}, "lowest_empty_orbital": {"eV": 4.17, "percent_on_the_guest": 0}}}}, "DD-RSH-CAM": {"moments_and_shares": "Hirshfeld's and Voronoi's, in our DFT code", "nearest_atoms_of_the_replaced_atom_Å": {"O": [2.53, 2.58, 2.58, 2.59, 2.59, 2.7, 2.78, 2.78, 2.88, 2.91, 2.91, 3.03]}, "by_charge": {"+1": {"nearest_atoms_Å": {"O": [2.17, 2.26, 2.26, 2.33, 2.33, 2.34, 2.86, 2.87, 2.99, 3.19, 3.27, 3.27]}, "guest_off_its_site_Å": 0.24, "largest_move_of_a_host_atom_Å": 0.5, "the_cell's_moment_μB": 0, "highest_filled_orbital": {"eV": -0.01, "percent_on_the_guest": 0}, "lowest_empty_orbital": {"eV": 4.84, "percent_on_the_guest": 2}}, "-1": {"nearest_atoms_Å": {"O": [2.67, 2.67, 2.68, 2.71, 2.71, 2.77, 2.87, 2.87, 2.97, 2.99, 2.99, 3.03]}, "guest_off_its_site_Å": 0.02, "largest_move_of_a_host_atom_Å": 0.13, "the_cell's_moment_μB": 0, "highest_filled_orbital": {"eV": 2.37, "percent_on_the_guest": 52}, "lowest_empty_orbital": {"eV": 4.84, "percent_on_the_guest": 0}}}}}, "structure": {"host": {"relaxed_in": "r²SCAN", "relaxed_by": "our DFT code", "cell": {"a": 25.143, "b": 5.553, "c": 5.558}, "sites": [["Sr", "4a", 0, 0.2478, 0], ["Bi", "8b", 0.1999, 0.2819, 0.0875], ["Ta", "8b", 0.0833, 0.2521, 0.4973], ["O", "4a", 0, 0.2068, 0.4833], ["O", "8b", 0.0675, 0.4914, 0.7453], ["O", "8b", 0.0836, 0.0127, 0.2263], ["O", "8b", 0.1567, 0.317, 0.4776], ["O", "8b", 0.2503, 0.0204, 0.2961]], "starting_structure": "a measured one from the Crystallography Open Database"}, "defect_in_r²SCAN": {"supercell_vectors_Å": [[0.0, 0.0, -11.117], [0.0, 11.105, -5.558], [12.571, -2.776, 0.0]], "the_16_nearest_atoms_from_the_guest_by_charge_Å": {"+1": [["O", 0.0, -2.18, -0.27], ["O", -1.57, 1.28, 1.13], ["O", 1.57, 1.28, 1.14], ["O", 1.5, 1.02, -1.45], ["O", -1.5, 1.02, -1.45], ["O", 0.0, -0.43, 2.3], ["O", 2.28, -1.39, 1.03], ["O", -2.28, -1.39, 1.03], ["O", 0.0, 2.99, -0.32], ["O", 0.0, -0.43, -3.16], ["Ta", 2.11, -0.1, 2.56], ["Ta", -2.11, -0.1, 2.56], ["O", -2.23, -1.69, -1.82], ["O", 2.22, -1.7, -1.83], ["Ta", -2.06, 2.68, -0.22], ["Ta", 2.07, 2.68, -0.22]], "0": [["O", 0.0, -2.44, -0.22], ["O", 0.0, -0.32, 2.44], ["O", -1.66, 1.39, 1.2], ["O", 1.66, 1.39, 1.2], ["O", -1.63, 1.24, -1.53], ["O", 1.63, 1.24, -1.53], ["O", 2.23, -1.35, 1.08], ["O", -2.23, -1.35, 1.08], ["O", 0.0, 3.04, -0.26], ["O", 0.0, -0.32, -3.12], ["O", -2.18, -1.58, -1.76], ["O", 2.18, -1.59, -1.76], ["Ta", 2.11, -0.03, 2.6], ["Ta", -2.11, -0.03, 2.6], ["Ta", -2.08, 2.74, -0.19], ["Ta", 2.08, 2.75, -0.19]], "-1": [["O", 0.0, -2.64, -0.09], ["O", 1.77, 1.4, -1.46], ["O", -1.77, 1.4, -1.47], ["O", -1.76, 1.49, 1.4], ["O", 1.76, 1.49, 1.4], ["O", 0.0, -0.22, 2.76], ["O", -2.17, -1.34, 1.28], ["O", 2.18, -1.34, 1.27], ["O", 0.0, -0.22, -2.96], ["O", 0.0, 3.04, -0.09], ["O", -2.14, -1.5, -1.58], ["O", 2.14, -1.5, -1.58], ["Ta", 2.1, 0.02, 2.75], ["Ta", -2.1, 0.02, 2.75], ["Ta", -2.09, -2.77, -0.03], ["Ta", 2.1, -2.77, -0.03]]}}}, "notes": {"on all the methods": ["Charges from +1 to −1 were calculated, in a supercell of 112 atoms whose images lie 11.1 Å apart. There, at one mean-value k-point, away from Γ, VASP relaxed 34 defect structures with PBEsol, and then, with r²SCAN, the best at each charge that the defect held. A relaxation stops, often at its first step in the second functional, once it is predicted to gain under 4 meV more in the first or 8 meV in the second (16 after its first step), and that gain is counted. One that runs out of steps may have up to 50 meV left. The size correction (after Kumagai and Oba) uses a static permittivity of 66 to 85 by axis. Of the structures in PBEsol, 12 began from random distortions, at charges of +1, 0 and −1. Where PBEsol left other forms near the best there, the lowest few were relaxed in r²SCAN too. Last, two in PBEsol began from the best structure of a nearby charge. That stage found no clearly lower state that is counted.", "Only the nearest neighbours are listed, so longer bonds may be left out.", "Every value leaves out spin–orbit coupling, which in r²SCAN narrows the host's gap by 0.02 eV (1%).", "The host was relaxed with its symmetry kept. On a coarser k-mesh that both codes took, VASP's gap with the supercell's PAW files differs from our DFT code's in HSE06 by −0.061 eV (−1.6%), and in DD-RSH-CAM by −0.062 eV (−1.4%). The conduction-band bottom is set by our DFT code's gap, so depths below it from VASP's cells would change by as much against VASP's own.", "DD-RSH-CAM's share of exact exchange comes from the electronic permittivity in r²SCAN, and wasn't made self-consistent. Fitted to the screening in the random-phase approximation on r²SCAN's bands, its inverse range is 1.40 Å⁻¹.", "The search can still miss a lower structure. In 91 settled defects of a random sample, twelve further random starting structures at each charge that they held lowered the least energy at some Fermi level by over 0.1 eV in 11, in r²SCAN's first supercell. The median of those falls was 0.4 eV (17% of the gap), and the largest 1.9 eV. Counting unstable charges too, 27 of 424 states fell by over 0.1 eV. This record's values include no such further random structures.", "To scale any error here, 0.1 eV is 2.7% of this crystal's gap in HSE06. The tests and other runs of ours that the methods' notes cite mostly used earlier builds of the programs."], "on r²SCAN": ["Aligned by the mean electrostatic potential, HSE06's valence-band top lies 0.57 eV below r²SCAN's, and its conduction-band bottom 0.28 eV above r²SCAN's, whose gap is 2.92 eV with the supercell's settings. Unless it is said below, a deep level stays put while those edges move, so its depth changes by that edge's shift.", "With r²SCAN, VASP also relaxed the states that are stable or nearly so in a larger supercell, of 252 atoms whose images lie 15.1 Å apart, and corrected them likewise. That changed their energies by −0.04 eV at +1, 0.00 eV at 0, +0.01 eV at 0 with the electron trapped and −0.01 eV at −1. The results include those changes, while the structures and the relaxation that follows a capture are the first cell's. Any other charge takes the change of the nearest one that was repeated without a trapped carrier. Counting from the valence-band top, the first cell alone gave (+1/0) at 3.16 eV; (0/−1) at 3.31 eV.", "At the level (+1/0) the electron is localised on a single In (one with 6 O neighbours). Its energy is taken from the orbital that it fills, in the distorted cell with that orbital empty, since r²SCAN would spread it out, and moves with the conduction-band bottom from r²SCAN to HSE06.", "At a charge of +1, it has 9 O at 2.20 to 3.00 Å, where Sr had 12 O at 2.53 to 3.03 Å (of which 3 O are now 3.19 to 3.34 Å away). At a charge of −1, it has 12 O at 2.64 to 3.05 Å, where Sr had 12 O at 2.53 to 3.03 Å. At a charge of 0 the defect has the localised electron. 51% of its orbital is on one In, with 10% on one O nearby. The In's 6 bonds to O, of 2.20 to 2.34 Å, lengthen by between 0.12 and 0.26 Å.", "At a charge of 0 the defect can capture a hole from the valence-band top, which frees 3.20 eV. The atoms then move, by 2.9 amu^½ Å in mass-weighted distance, and give 1.29 eV to phonons, so the emission peaks at 1.91 eV. Of that relaxation, 0.30 eV is the correction for the cell's size, mostly for the ions' polarisation beyond it. The motion and its forces are only those within the cell. By the forces that set off that motion, the phonons' mean energy is 46 meV, and so the Huang–Rhys factor is 28. That makes the band 0.57 eV wide at half its height in the cold, and 0.68 eV at 300 K. The two states' parabolas cross 0.71 eV up, which is the classical barrier to capture without light. Any error in HSE06's gap passes into these energies. Stiff modes rule the phonons' mean energy, so the Huang–Rhys factor is a lower bound. The hole is taken from its band's edge, though by this method it first traps itself in this crystal, by 0.61 eV, which would lower the zero-phonon line by as much. In our tests of an earlier version of this method in GaN, emission peaks were 0.15 to 0.9 eV too low, or 4 to 26% of its gap.", "O₂ is taken as no richer than at 1000 K and 1 bar, and all else is at 0 K. With the Fermi level less than 1.42 eV above the valence-band top its energy is below zero, so it would form until it had pushed the Fermi level back.", "The charge 0 is stable by only 0.05 eV, which is within this method's error, so it may not be stable at all. In such a compound of Bi and Ta, HSE06's gap may be too wide as well as too narrow, and the levels' depths err with it. The edges' error also passes into the formation energies of charged states, and of those with a shallow or localised carrier.", "The chemical potentials rest on energies at 0 K in r²SCAN, by our DFT code, of the elements, the host and any competing phases, each relaxed within its symmetry and searched for lower magnetic states in small cells. Those phases were picked from lists of known and predicted crystals by earlier calculations and learned potentials' estimates, so one may have been missed. Unmeasured cells that seem to be only the host with a little of the guest weren't counted."], "on HSE06": ["Our DFT code then relaxed the perfect cell and four of the defect's structures in HSE06, on the same lattice. The perfect cell's atoms moved by up to 0.07 Å, which gained 0.29 eV, and the defect's structures were given the same moves beforehand. The valence-band top and the gap of 3.76 eV are HSE06's by our DFT code for the crystal's own cell, whose atoms were relaxed likewise, but on a k-mesh and with its symmetry kept. That narrowed the gap by 0.01 eV.", "At each structure's end our DFT code searched for a lower electronic state, with the net spin free. The atoms were held in that search, so it can miss a state that is lower only once they have moved. For the states that count it found none more than 0.03 eV lower.", "With r²SCAN, VASP also relaxed the states that are stable or nearly so in a larger supercell, of 252 atoms whose images lie 15.1 Å apart, and corrected them likewise. That changed their energies by −0.04 eV at +1, +0.01 eV at 0 and −0.01 eV at −1. HSE06 wasn't run in that cell, and its energies at those charges are given the same changes. Any other charge takes the change of the nearest one that was repeated without a trapped carrier. Where its own electron is spread and not trapped, that state takes the change of the one without it.", "As the Fermi level rises through the gap, the defect's charge goes from +1 to −1. (+1/−1) lies 3.20 eV above the valence-band top and 0.56 eV below the conduction-band bottom. It takes more than one electron at once (negative U), and there the charge 0 lies 0.24 eV higher.", "Counting from the valence-band top, the study from r²SCAN's energies, in HSE06's gap of 3.77 eV on r²SCAN's structure, has (+1/0) at 3.20 eV; (0/−1) at 3.30 eV. That study's energy at a charge of 0 isn't plain r²SCAN's, whose self-interaction tends to spread a carrier. The trapped electron's energy is taken from its orbital, as calculated in the same structure without that carrier.", "At a charge of +1, it has 9 O at 2.17 to 3.01 Å, where Sr had 12 O at 2.52 to 3.04 Å (of which 3 O are now 3.20 to 3.31 Å away). At a charge of −1, it has 12 O at 2.66 to 3.04 Å, where Sr had 12 O at 2.52 to 3.04 Å.", "The defect's own relaxation in HSE06 gained 0.01 eV at +1, 0.06 eV at 0 and 0.01 eV at −1. With self-interaction taken out, the study in r²SCAN traps an electron 0.57 eV from the conduction-band bottom, at a charge of 0. Methods can differ by half an eV or more on such a carrier, even on one structure.", "The following capture's numbers are only for information, and aren't settled, since one of its two states isn't counted as stable. At a charge of −1 the defect can capture a hole from the valence-band top, which frees 2.96 eV. The atoms then move, by 4.0 amu^½ Å in mass-weighted distance, and give 1.14 eV to phonons, so the emission peaks at 1.82 eV. Of that relaxation, 0.32 eV is the correction for the cell's size, mostly for the ions' polarisation beyond it. The motion and its forces are only those within the cell. By the forces that set off that motion, the phonons' mean energy is 50 meV, and so the Huang–Rhys factor is 23. That makes the band 0.56 eV wide at half its height in the cold, and 0.65 eV at 300 K. The two states' parabolas cross 0.73 eV up, which is the classical barrier to capture without light. Any error in HSE06's gap passes into these energies. This capture is at the level (0/−1), 2.96 eV above the valence-band top and 0.80 eV below the conduction-band bottom. That isn't among the levels above, since the state at a charge of 0 misses being stable by 0.24 eV where it comes nearest. In that state, with one unpaired electron and 52% of the atoms' spin on one In, it has 9 O at 2.31 to 3.11 Å, where Sr had 12 O at 2.52 to 3.04 Å (of which 3 O are now 3.19 to 3.24 Å away), and lies 0.3 Å off the site.", "In such a compound of Bi and Ta, HSE06's gap may be too wide as well as too narrow, and the levels' depths err with it."], "on DD-RSH-CAM": ["Our DFT code then relaxed the perfect cell and four of the defect's structures in DD-RSH-CAM, on the same lattice. The perfect cell's atoms moved by up to 0.13 Å, which gained 1.06 eV, and the defect's structures were given the same moves beforehand. The valence-band top and the gap of 4.43 eV are DD-RSH-CAM's by our DFT code for the crystal's own cell, whose atoms were relaxed likewise, but on a k-mesh and with its symmetry kept. That narrowed the gap by 0.03 eV. DD-RSH-CAM's share of exact exchange falls from 100% at short range to 19% at long range, which is the inverse of the crystal's electronic permittivity, and is half way between at 0.3 Å. Where a band edge is made of d levels whose shell isn't full, DD-RSH-CAM's gap can be far too wide: by 1 to 3 eV in the monoxides from MnO to NiO (Liu et al., 2020, J. Phys.: Condens. Matter 32, 015502). In our tests it is 0.7 eV too wide in TiO₂, whose shell is empty, and in LiCoO₂, whose cobalt has no moment, it is 6.5 eV where HSE06 gives 4.2.", "At each structure's end our DFT code searched for a lower electronic state, with the net spin free. The atoms were held in that search, so it can miss a state that is lower only once they have moved. For the states that count it found none more than 0.03 eV lower.", "With r²SCAN, VASP also relaxed the states that are stable or nearly so in a larger supercell, of 252 atoms whose images lie 15.1 Å apart, and corrected them likewise. That changed their energies by −0.04 eV at +1, +0.01 eV at 0 and −0.01 eV at −1. DD-RSH-CAM wasn't run in that cell, and its energies at those charges are given the same changes. Any other charge takes the change of the nearest one that was repeated without a trapped carrier. Where its own electron is spread and not trapped, that state takes the change of the one without it.", "As the Fermi level rises through the gap, the defect's charge goes from +1 to −1. (+1/−1) lies 3.63 eV above the valence-band top and 0.81 eV below the conduction-band bottom. It takes more than one electron at once (negative U), and there the charge 0 lies 0.20 eV higher.", "Counting from the valence-band top, the study from r²SCAN's energies, in HSE06's gap of 3.8 eV, has (+1/0) at 3.20 eV; (0/−1) at 3.30 eV. That puts (+1/0) 0.57 eV and (0/−1) 0.47 eV below HSE06's conduction-band bottom. That study's energy at a charge of 0 isn't plain r²SCAN's, whose self-interaction tends to spread a carrier. The trapped electron's energy is taken from its orbital, as calculated in the same structure without that carrier.", "At a charge of +1, it has 9 O at 2.17 to 2.99 Å, where Sr had 12 O at 2.53 to 3.03 Å (of which 3 O are now 3.19 to 3.27 Å away). At a charge of −1, it has 12 O at 2.67 to 3.03 Å, where Sr had 12 O at 2.53 to 3.03 Å.", "The defect's own relaxation in DD-RSH-CAM gained 0.02 eV at +1, 0.09 eV at 0 and 0.02 eV at −1. With self-interaction taken out, the study in r²SCAN traps an electron 0.57 eV from the conduction-band bottom, at a charge of 0. Methods can differ by half an eV or more on such a carrier, even on one structure.", "The following capture's numbers are only for information, and aren't settled, since one of its two states isn't counted as stable. At a charge of −1 the defect can capture a hole from the valence-band top, which frees 3.42 eV. The atoms then move, by 4.3 amu^½ Å in mass-weighted distance, and give 1.22 eV to phonons, so the emission peaks at 2.20 eV. Of that relaxation, 0.32 eV is the correction for the cell's size, mostly for the ions' polarisation beyond it. The motion and its forces are only those within the cell. By the forces that set off that motion, the phonons' mean energy is 51 meV, and so the Huang–Rhys factor is 24. That makes the band 0.59 eV wide at half its height in the cold, and 0.68 eV at 300 K. The two states' parabolas cross 0.99 eV up, which is the classical barrier to capture without light. Any error in DD-RSH-CAM's gap passes into these energies. This capture is at the level (0/−1), 3.42 eV above the valence-band top and 1.01 eV below the conduction-band bottom. That isn't among the levels above, since the state at a charge of 0 misses being stable by 0.20 eV where it comes nearest. In that state, with one unpaired electron and 54% of the atoms' spin on one In, it has 7 O at 2.27 to 3.04 Å, where Sr had 12 O at 2.53 to 3.03 Å (of which 5 O are now 2.81 to 3.29 Å away), and lies 0.3 Å off the site."]}, "run_times": ["HSE06 single point, with a search for lower states, in our DFT code, 2 runs (112 atoms): 852 to 1,164 s each on 8 vCPUs (AMD EPYC, Intel Xeon).", "HSE06 relaxation, with a search for lower states, in our DFT code, 5 runs (112 atoms): 1,200 to 3,965 s each on 8 vCPUs (AMD EPYC, Intel Xeon).", "HSE06 band edges of the host in our DFT code (28 atoms): 61 s on 16 vCPUs (AMD EPYC).", "HSE06 relaxation of the host's own cell in our DFT code (28 atoms): 318 s on 8 vCPUs (AMD EPYC).", "HSE06 band edges of the host in our DFT code (28 atoms): 111 s on 8 vCPUs (AMD EPYC).", "DD-RSH-CAM single point, with a search for lower states, in our DFT code, 2 runs (112 atoms): 1,713 to 1,941 s each on 8 vCPUs (AMD EPYC).", "DD-RSH-CAM relaxation, with a search for lower states, in our DFT code, 5 runs (112 atoms): 2,359 to 6,483 s each on 8 vCPUs (AMD EPYC, Intel Xeon).", "DD-RSH-CAM band edges of the host in our DFT code (28 atoms): 129 s on 16 vCPUs (AMD EPYC).", "DD-RSH-CAM relaxation of the host's own cell in our DFT code (28 atoms): 524 s on 8 vCPUs (AMD EPYC).", "DD-RSH-CAM band edges of the host in our DFT code (28 atoms): 783 s on 8 vCPUs (Intel Xeon).", "HSE06 single point of a reference in our DFT code, 2 runs (1 atoms): 17 to 26 s each on 8 vCPUs (AMD EPYC).", "r²SCAN single point, with a search for lower states, in our DFT code, 4 runs (112 atoms): 141 to 219 s each on 8 vCPUs (AMD EPYC, Intel Xeon).", "r²SCAN single point of a reference in our DFT code, 2 runs (1 atoms): 3 to 4 s each on 8 vCPUs (AMD EPYC)."]}